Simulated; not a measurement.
{"formula": "CsTl", "space_group": "Fddd", "property": "surface energy and band edges", "of": {"face": "(0 1 0)", "termination": "CsTl, with Cs4Tl4 at 1.85 Å beneath it as cut"}, "method": {"name": "r²SCAN on a slab, with HSE06 for the band edges that are marked so", "program": "dft", "known_error": "In our tests on ten faces, ionisation energies were on average 0.4 eV off in HSE06 and 0.8 in r²SCAN, and up to 1.1 and 1.7 too low (MgO), and seven faces' affinities 0.3 and 0.4 eV off on average, and up to 0.9 and 1.2; the surface energy is untested."}, "notes": ["The band edges given are the crystal's own.", "The surface stress is rough: in our test on one face of a metal, it went from 0.8 to 1.9 N/m with the mesh and the thickness.", "The cut parts a slightly buckled plane of atoms, and a face that ends in the whole plane can have very different values.", "The cut breaks 16.9 Cs–Tl (3.77 to 4.47 Å) and 5.2 Cs–Cs (3.91 to 4.86 Å) bonds per nm², for the two new faces together.", "The slab is bare and stoichiometric. A learned potential (PET-OMat) chose its cut and starting positions, from which r²SCAN relaxed it, with its middle held. A reconstruction may have been missed."], "caution": "Some of these results are doubtful; see the notes after them.", "values": {"surface_energy_J_per_m2": 0.29, "ionisation_energy_eV": 2.09, "electron_affinity_eV": 1.63, "ionisation_energy_hse06_eV": 2.14, "electron_affinity_hse06_eV": 1.61, "work_function_eV": 2.03, "gap_at_face_eV": 0.0, "tensile_surface_stress_averaged_over_directions_N_per_m": 0.0, "outer_atoms_move_out_from_slab_middle_A": {"Cs": 0.12, "Tl": 0.1}}, "structure": {"origin_choice": 2, "cell": {"a": 9.43, "b": 15.169, "c": 32.697}, "sites": [["Cs", "16f", 0.125, 0.2538, 0.125], ["Cs", "16g", 0.125, 0.125, 0.2749], ["Cs", "16g", 0.125, 0.125, 0.466], ["Tl", "16f", 0.125, 0.5027, 0.125], ["Tl", "32h", 0.0596, 0.3719, 0.9283]], "relaxed_in": "r²SCAN", "starting_structure": "a calculated one from the Open Quantum Materials Database", "slab": {"atoms": 72, "thickness_A": 22.8, "surface_cell": {"a": 9.43, "b": 17.02, "gamma": 106.1}}}, "ground_state": {"method": "r²SCAN", "program": "dft", "energy_above_hull_meV_per_atom": 0, "magnetic_order": "none"}, "notes_on_the_results": {"notes": ["Relaxing moves Cs atoms by up to 3.3 Å, so the values are of a face that has rearranged, and may no longer end as it was cut.", "The face has states of its own at the Fermi level. Moments or a larger reconstruction could open a gap and lower the energy.", "HSE06 was run on a mesh that is coarse for a slab with no gap, so its band edges are less sure.", "The values leave out spin–orbit coupling, which takes the crystal's gap from 0.46 to 0.43 eV, and can move both band edges.", "Another cut of this face, which the learned potential puts about as low or lower, wasn't calculated to the end or failed a check.", "The remaining notes are on the crystal's structure and ground state.", "The ground state's band edges weren't searched for again with spin–orbit coupling, so its gap with that may be too wide.", "In r²SCAN, a gap as narrow as this crystal's is often half the real one, or less."]}, "run_times": {"this_property": ["The learned potential PET-OMat, first guess at the structure, which DFT may not use (24 atoms): 7 s on 4 vCPUs (AMD EPYC).", "The learned potential PET-OMat, screening and relaxations of candidate slabs, 3 runs (at most 128 atoms): from 50 s (1 face) to 7.5 min (14 faces) on 16 vCPUs (Intel Xeon), summing to 10 min.", "r²SCAN relaxation in a fixed cell, 8 runs (cell with vacuum): from 23 s (24 atoms, 9 k-points, 4 steps) to 2.3 min (48 atoms, 6 k-points, 15 steps) on 16 vCPUs (AMD EPYC), summing to 9.5 min.", "r²SCAN single point, 13 runs: from 14 s (24 atoms, 30 k-points) to 2.3 min (72 atoms, 24 k-points, cell with vacuum) on 16 vCPUs, summing to 9.5 min.", "r²SCAN single point (24 atoms, 4 k-points, cell with vacuum): 16 s on 4 vCPUs (AMD EPYC).", "r²SCAN single point with band energies, 3 runs (cell with vacuum): from 88 s (48 atoms, 16 k-points, bands at 20 k-points) to 3.7 min (72 atoms, 24 k-points, bands at 14 k-points) on 16 vCPUs, summing to 8.8 min.", "r²SCAN single point with band energies (24 atoms, 15 k-points, bands at 1 k-point): 16 s on 4 vCPUs (AMD EPYC).", "HSE06 single point with band energies (24 atoms, 9 k-points, bands at 4 k-points): 36 s on 32 vCPUs (AMD EPYC).", "HSE06 single point, 3 runs (cell with vacuum): from 64 s (24 atoms, 4 k-points) to 7.0 min (48 atoms, 6 k-points) on 16 vCPUs (AMD EPYC), summing to 9.7 min.", "Together these used 13 vCPU-hours.", "These runs were for 4 cuts of its faces together."]}}